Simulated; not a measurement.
{"formula": "Rb3Y2ThS6", "space_group": "C2/m", "property": "relaxed structure and formation energy", "method": {"name": "r²SCAN+rVV10", "program": "our DFT code"}, "notes": ["A learned potential took the relaxation's first steps, and DFT finished it. No distortion of lower symmetry was looked for, except any that an order of spins or orbitals brings, so the crystal may be unstable against one.", "The values with spin–orbit coupling rest on a further run, with no atom moved. All the others leave it out. In our tests on ThN and ThTe, the coupling raised the formation energy by 0.01 eV per atom in our DFT code, but by 0.06 and 0.03 in VASP.", "The hull is built from a list of measured and predicted phases of these elements, in the same method. Most of those were relaxed by a learned potential and then loosely by DFT, which in a few left the potential's cell as it was.", "In our tests the cohesive energies of 22 transition metals missed by 0.4 eV per atom on average, and a compound carries its elements' errors in proportion.", "In our tests the cohesive energies of Th to Cm missed by up to 1 eV per atom.", "The states at the Fermi level are averaged over about 0.1 eV.", "A label such as Rb1 counts that element's sites, in the structure's order.", "The formation energy is relative to bcc Rb, hcp Y (ferromagnetic in r²SCAN+rVV10, unlike the real metal; the moments lower that metal by about 40 meV per Y atom), fcc Th and orthorhombic S₈.", "Our list of phases has no other structure of this formula, so none was compared.", "Thorium has no stable isotope, so this crystal is radioactive."], "structure": {"cell": {"a": 7.048, "b": 12.211, "c": 7.986, "beta": 107.12}, "sites": [["Rb", "2a", 0, 0, 0], ["Rb", "4g", 0, 0.3332, 0], ["Y", "4h", 0, 0.1666, 0.5], ["Th", "2d", 0, 0.5, 0.5], ["S", "4i", 0.229, 0, 0.6979], ["S", "8j", 0.2342, 0.3315, 0.6977]], "relaxed_in": "r²SCAN+rVV10", "before_relaxation": {"source": "a calculated one from the Alexandria database", "space_group": "C2/m", "cell": {"a": 7.105, "b": 12.308, "c": 8.08, "beta": 107.05}, "sites": [["Rb", "2a", 0, 0, 0], ["Rb", "4g", 0, 0.3329, 0], ["Y", "4h", 0, 0.1666, 0.5], ["Th", "2d", 0, 0.5, 0.5], ["S", "4i", 0.2298, 0, 0.6958], ["S", "8j", 0.233, 0.3322, 0.6957]]}}, "values": {"formation_energy_eV_per_atom": -2.09, "energy_above_hull_meV_per_atom": 26, "cohesive_energy_eV_per_atom": 5.09, "band_gap_eV": 0.0, "states_at_fermi_level_per_eV_per_atom": 0.36, "unenhanced_sommerfeld_coefficient_mJ_per_K2_per_mol_of_atoms": 0.84, "density_g_per_cm3": 4.34, "volume_Å3_per_atom": 27.37, "magnetic_order": "none", "formation_energy_with_spin_orbit_eV_per_atom": -2.09, "band_gap_with_spin_orbit_eV": 0.0, "states_at_fermi_level_with_spin_orbit_per_eV_per_atom": 0.35, "dimensions_of_bonding": 3, "is_polar": false, "nearest_neighbours_Å": {"Y–S": 2.78, "Th–S": 2.81, "Rb–S": 3.27}, "neighbours": {"Rb1": "6 S (2 at 3.27 and 4 at 3.30 Å) [RbS₆ octahedron, angles 76 to 104°]", "Rb2": "6 S (2 at 3.27 and 4 at 3.30 Å) [RbS₆ octahedron, angles 76 to 104°]", "Y": "6 S at 2.78 Å [YS₆ octahedron, angles 86 to 93°]", "Th": "6 S (4 at 2.81 and 2 at 2.82 Å) [ThS₆ octahedron, angles 86 to 94°]", "S1": "2 Y at 2.78 Å, 1 Th at 2.82 Å and 3 Rb (1 at 3.27 and 2 at 3.30 Å)", "S2": "2 Y at 2.78 Å, 1 Th at 2.81 Å and 3 Rb (1 at 3.27 and 2 at 3.30 Å)"}, "lowest_mixture_of_other_formulas": [{"formula": "RbYS2", "space_group": "R-3m", "share_of_atoms": 0.667, "formation_energy_eV_per_atom": -2.182, "structure_is_from": "the Materials Project"}, {"formula": "Rb2ThS3", "space_group": "C2/m", "share_of_atoms": 0.25, "formation_energy_eV_per_atom": -1.954, "structure_is_from": "Alexandria"}, {"formula": "ThS", "space_group": "Fm-3m", "share_of_atoms": 0.083, "formation_energy_eV_per_atom": -2.076, "structure_is_from": "the Materials Project"}], "energy_above_that_mixture_meV_per_atom": 26}, "notes_on_the_results": {"notes": ["Through its 6 S, Y shares edges with 3 Y and 3 Th. Through its 6 S, Th shares edges with 6 Y. That count leaves out Rb.", "No lower state came from starting with parallel spins.", "Its Fermi level lies about 0.4 eV above a gap of about 2.8 eV, with 1 electron between them for every 12 atoms."], "on_the_method": {"known_error": "On compounds with a large volume per atom in our tests, it missed measured formation enthalpies by 0.06 eV per atom and volumes by 1.7% on average. Its competing phases and elements may have used any of our builds. Put on one zero, their energies agreed within 0.13 meV per atom in nine of ten, but about one magnetic run in fifty ended in another state."}}, "run_times": {"relaxation_and_ground_state": ["The learned potential PET-MAD, first guess at the structure, which DFT may not use (12 atoms): 12 s on 4 vCPUs (Intel Xeon).", "Our DFT code, r²SCAN+rVV10 single point (12 atoms, 30 k-points, spin-polarised): 19 s on 4 vCPUs (Intel Xeon).", "Our DFT code, r²SCAN+rVV10 single point, 4 runs (12 atoms): from 6 s (100 k-points, light settings) to 14 s (100 k-points, spin-polarised, light settings) on 16 vCPUs (Intel Xeon), summing to 45 s.", "Our DFT code, r²SCAN+rVV10 relaxation (12 atoms, 108 k-points, 5 steps): 15 s on 16 vCPUs (Intel Xeon).", "Our DFT code, r²SCAN+rVV10 single point with band energies (12 atoms, 180 k-points, bands at 230 k-points): 19 s on 16 vCPUs (Intel Xeon).", "Our DFT code, r²SCAN+rVV10 single point with density of states (12 atoms, 4×4×4 k-mesh, 8×8×8 k-mesh for the density of states): 7 s on 16 vCPUs (AMD EPYC).", "Our DFT code, r²SCAN+rVV10+SOC single point with density of states (12 atoms, 4×4×4 k-mesh, 8×8×8 k-mesh for the density of states): 34 s on 16 vCPUs (Intel Xeon).", "Together these used 34 vCPU-minutes."]}}